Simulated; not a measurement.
{"formula": "Ca(OH)Cl", "space_group": "P3m1", "property": "band gap", "method": {"name": "HSE06, without phonons or spin–orbit coupling, but for the values that name the coupling", "program": "dft"}, "values": {"band_gap_eV": 6.75, "gap_type": "direct", "valence_top_at": "Γ", "conduction_bottom_at": "Γ", "least_direct_gap_eV": 6.75, "band_gap_with_spin_orbit_eV": 6.71}, "structure": {"cell": {"a": 3.79, "c": 5.103}, "sites": [["Ca", "1a", 0, 0, 0], ["O", "1b", "1/3", "2/3", 0.1501], ["H", "1b", "1/3", "2/3", 0.3398], ["Cl", "1c", "2/3", "1/3", 0.6538]], "relaxed_in": "r²SCAN+rVV10", "starting_structure": "a calculated one from the Alexandria database"}, "ground_state": {"method": "r²SCAN+rVV10", "program": "dft", "energy_above_hull_meV_per_atom": 24, "band_gap_eV": 5.9, "magnetic_order": "none"}, "notes_on_the_results": {"notes": ["The gap with spin–orbit coupling is HSE06's, less the 0.04 eV that the coupling takes from the gap in r²SCAN on this structure.", "The remaining notes are on the crystal's structure and ground state.", "The crystal lies 24 meV per atom above another structure of this formula, one from the Materials Project in space group P6_3mc."], "on_the_method": {"known_error": "In our tests on 19 crystals other than halides to which it gave over 6 eV, HSE06 missed the measured gap, mostly an edge of absorption, by 0.65 eV on average, and was usually too narrow."}}, "run_times": {"this_property": ["HSE06 single point with band energies (4 atoms, 100 k-points, bands at 5 k-points): 10 s on 16 vCPUs (Intel Xeon).", "r²SCAN single point, 2 runs (4 atoms): 5 s (144 k-points) and 9 s (800 k-points) on 4 vCPUs (Intel Xeon).", "r²SCAN single point with band energies, 2 runs (4 atoms, 144 k-points): 6 s (bands at 3 k-points) and 9 s (bands at 117 k-points) on 4 vCPUs (Intel Xeon).", "r²SCAN+SOC single point with band energies (4 atoms, 144 k-points, with a search for the band edges over many further k-points): 23 s on 4 vCPUs (Intel Xeon).", "Together these used 6.1 vCPU-minutes.", "Of these, the runs added for a study of the band edges with spin–orbit coupling (methods run: r²SCAN, r²SCAN+SOC) used 3.5 vCPU-minutes.", "A calculation may also rest on runs that weren't added for it."]}}